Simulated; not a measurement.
{"formula": "V5Ge3", "space_group": "P6_3/mcm", "property": "surface energy and work function", "of": {"face": "(0 0 0 1)", "termination": "half a plane of V, with V3Ge3 at 1.24 Å beneath it as cut"}, "method": {"name": "r²SCAN on a slab", "program": "dft", "known_error": "In our r²SCAN tests on four faces of Fe and Ni, work functions were 0.25 to 1.0 eV too low, and Fe's mean surface energy matched measurement; other magnets' are untested."}, "notes": ["Those differ slightly, which adds to the error of any difference between the runs, and can by itself fail a check.", "The surface stress is rough: in our test on one face of a metal, it went from 0.8 to 1.9 N/m with the mesh and the thickness.", "The moments are sizes, for each element's outermost atoms, however deep those lie. Each is within a sphere whose radius is about 0.4 of its atom's shortest bond, so a change in that bond at the face changes the value by that alone.", "The cut leaves half of one plane on each side, and a face that ends in a whole plane can have very different values.", "The cut breaks 30.4 V–V (2.49 to 3.08 Å) and 26.0 V–Ge (2.56 to 2.68 Å) bonds per nm², for the two new faces together.", "The slab is bare and stoichiometric. A learned potential (PET-OMat) chose its cut and starting positions, from which r²SCAN relaxed it, with its middle held. A reconstruction may have been missed, and no other thickness was tried.", "The remaining notes are on the crystal's structure and ground state.", "A real form can lie above another if it is made at high pressure or temperature. DFT can also misrank two forms, as r²SCAN puts rutile above anatase, and hcp Co above bcc.", "r²SCAN can give a metal moments that are too large, or that the real one lacks, and can choose the wrong order."], "caution": "Some of these results are doubtful; see the notes after them.", "values": {"surface_energy_J_per_m2": 1.7, "work_function_eV": 3.67, "tensile_surface_stress_averaged_over_directions_N_per_m": 2.5, "outer_atoms_move_out_from_slab_middle_A": {"V": -0.12}, "moment_within_spheres_of_topmost_atoms_μB": {"V": 1.73}, "their_moment_within_spheres_in_the_crystal_μB": {"V": 1.0}}, "structure": {"cell": {"a": 7.296, "c": 4.973}, "sites": [["V", "4d", "1/3", "2/3", 0], ["V", "6g", 0.2503, 0, 0.25], ["Ge", "6g", 0.6103, 0, 0.25]], "relaxed_in": "r²SCAN", "starting_structure": "a calculated one from the Materials Project", "slab": {"atoms": 48, "thickness_A": 14.9, "surface_cell": {"a": 7.29, "b": 7.29, "gamma": 119.7}}}, "ground_state": {"method": "r²SCAN", "program": "dft", "energy_above_hull_meV_per_atom": 39, "magnetic_order": "ferrimagnetic"}, "notes_on_the_results": {"notes": ["The slab was started in the crystal's magnetic order, and no other was tried, but the spins of some V atoms near a face turned over.", "Another cut of this face gives 1.73 J/m², as the mean of its two sides.", "Another cut of this face gives 1.67 J/m².", "The remaining notes are on the crystal's structure and ground state.", "The crystal lies 39 meV per atom above another structure of this formula, one from the Materials Project in space group I4/mcm.", "A non-collinear magnetic order, of which none was calculated, is likely to be lower.", "In its magnetic order, a distortion strains the crystal by up to 0.6% and shifts atoms by up to 0.03 Å, which is averaged out in the structure that is given."]}, "run_times": {"this_property": ["The learned potential PET-OMat, first guess at the structure, which DFT may not use (16 atoms): 12 s on 4 vCPUs (AMD EPYC).", "The learned potential PET-OMat, screening and relaxations of candidate slabs, 3 runs (at most 96 atoms): from 71 s (1 face) to 5.1 min (11 faces) on 16 vCPUs, summing to 8.0 min.", "r²SCAN relaxation in a fixed cell, with its SCF unconverged, 2 runs (48 atoms, 25 k-points, spin-polarised, cell with vacuum): 30 min and 52 min (2 steps) on 16 vCPUs (AMD EPYC).", "r²SCAN relaxation in a fixed cell, 2 runs (48 atoms, 25 k-points, spin-polarised, cell with vacuum): 1.8 h (9 steps) and 4.9 h (11 steps) on 32 vCPUs.", "r²SCAN relaxation in a fixed cell, 3 runs (48 atoms, 25 k-points, spin-polarised, cell with vacuum): from 26 min to 55 min (both of those: 5 steps) on 16 vCPUs (AMD EPYC), summing to 2.1 h.", "r²SCAN single point, 9 runs (spin-polarised): from 72 s (16 atoms, 896 k-points) to 5.1 min (48 atoms, 64 k-points, cell with vacuum) on 16 vCPUs (AMD EPYC), summing to 28 min.", "r²SCAN relaxation in a fixed cell, 2 runs (spin-polarised, cell with vacuum): 3.1 min (32 atoms, 40 k-points, 8 steps) and 4.6 min (48 atoms, 25 k-points, 10 steps) on 16 vCPUs (AMD EPYC).", "r²SCAN single point (48 atoms, 56 k-points, spin-polarised, cell with vacuum): 65 min on 16 vCPUs (AMD EPYC).", "Together these used 298 vCPU-hours.", "These runs were for 7 cuts of its faces together."]}}